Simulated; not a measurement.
{"formula": "LiCdScF6", "space_group": "P-31c", "property": "relaxed structure and formation energy", "method": {"name": "r²SCAN", "program": "dft", "known_error": "On oxides and halides in our tests, it missed measured formation enthalpies by 0.07 eV per atom and volumes by 1% on average. Its competing phases and elements may have used any of our builds. Put on one zero, their energies agreed within 0.13 meV per atom in nine of ten, but about one magnetic run in fifty ended in another state."}, "notes": ["A learned potential took the relaxation's first steps, and DFT finished it. No distortion of lower symmetry was looked for, except any that an order of spins or orbitals brings, so the crystal may be unstable against one.", "The hull is built from a list of measured and predicted phases of these elements, in the same method. Most of those were relaxed by a learned potential and then loosely by DFT, which in a few left the potential's cell as it was.", "In our tests the cohesive energies of 22 transition metals missed by 0.4 eV per atom on average, and a compound carries its elements' errors in proportion.", "The formation energy is relative to bcc Li, hcp Cd, hcp Sc (ferromagnetic in r²SCAN, unlike the real metal; the moments lower that metal by about 40 meV per Sc atom) and F₂ molecules.", "Our list of phases has no other structure of this formula, so none was compared.", "The gap of a halide in r²SCAN is typically 25 to 35% too narrow, by our tests."], "structure": {"cell": {"a": 5.216, "c": 9.595}, "sites": [["Li", "2c", "1/3", "2/3", 0.25], ["Cd", "2b", 0, 0, 0], ["Sc", "2d", "2/3", "1/3", 0.25], ["F", "12i", 0.0005, 0.3502, 0.6362]], "relaxed_in": "r²SCAN", "before_relaxation": {"source": "a calculated one from the Alexandria database", "space_group": "P-31c", "cell": {"a": 5.311, "c": 9.721}, "sites": [["Li", "2c", "1/3", "2/3", 0.25], ["Cd", "2b", 0, 0, 0], ["Sc", "2d", "2/3", "1/3", 0.25], ["F", "12i", 0.0041, 0.3515, 0.6365]]}}, "values": {"formation_energy_eV_per_atom": -3.414, "energy_above_hull_meV_per_atom": 21, "cohesive_energy_eV_per_atom": 4.74, "band_gap_eV": 6.28, "gap_is_direct": false, "least_direct_gap_eV": 6.33, "density_g_per_cm3": 4.09, "volume_Å3_per_atom": 12.56, "magnetic_order": "none", "dimensions_of_bonding": 3, "is_polar": false, "nearest_neighbours_Å": {"Li–F": 2.02, "Sc–F": 2.02, "Cd–F": 2.24}, "neighbours": {"Li": "6 F at 2.02 Å [LiF₆ octahedron, angles 83 to 94°]", "Cd": "6 F at 2.24 Å [CdF₆ octahedron]", "Sc": "6 F at 2.02 Å [ScF₆ octahedron, angles 84 to 93°]", "F": "1 Sc at 2.02 Å, 1 Li at 2.02 Å and 1 Cd at 2.24 Å"}, "shortest_distances_of_other_pairs_Å": {"Li–Sc": 3.01, "Li–Cd": 3.85, "Cd–Sc": 3.85}, "lowest_mixture_of_other_formulas": [{"formula": "LiScF4", "space_group": "I4_1/a", "share_of_atoms": 0.667, "formation_energy_eV_per_atom": -3.904, "structure_is_from": "the Materials Project"}, {"formula": "CdF2", "space_group": "Fm-3m", "share_of_atoms": 0.333, "formation_energy_eV_per_atom": -2.495, "structure_is_from": "the Materials Project"}], "energy_above_that_mixture_meV_per_atom": 21}, "notes_on_the_results": {"notes": ["Through its 6 F, Li shares edges with 3 Sc, and corners with 6 Cd. Through its 6 F, Cd shares corners with 6 Li and 6 Sc. Through its 6 F, Sc shares edges with 3 Li, and corners with 6 Cd.", "No moments survive from a start with parallel spins.", "The band gap is indirect, from M to Γ. The least direct gap lies at Γ."]}, "run_times": {"relaxation_and_ground_state": ["The learned potential PET-MAD, first guess at the structure, which DFT may not use (18 atoms): 17 s on 4 vCPUs (AMD EPYC).", "r²SCAN single point, 2 runs (18 atoms): 13 s (48 k-points, spin-polarised) and 24 s (196 k-points) on 4 vCPUs (Intel Xeon).", "r²SCAN relaxation (18 atoms, 48 k-points, 5 steps): 21 s on 4 vCPUs (Intel Xeon).", "r²SCAN single point with band energies (18 atoms, 48 k-points, bands at 52 k-points): 3 s on 16 vCPUs (AMD EPYC).", "r²SCAN single point with band energies (18 atoms, 48 k-points, bands at 21 k-points): 11 s on 4 vCPUs (Intel Xeon).", "Together these used 6.5 vCPU-minutes."]}}